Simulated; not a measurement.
{"material": "amorphous SiO₂/largely crystalline HfO₂ with an oxide layer of Ho", "family": "dipole layers between amorphous silica and largely crystalline hafnia", "design": {"dopant": "Ho", "codopant": null, "share": 50}, "added_cations_1e14_per_cm2": {"Ho": 7.26}, "method": "Learned potentials made this structure. NEP89 quenched the two films, and PET-MAD relaxed them, and then, with every mass set to 25 u, melted the middle of the stack at 5000 K, held it at 3200 K for 4.5 ps, cooled it to 1400 K in 9 ps and then to 100 K, and relaxed it. r²SCAN in our DFT code at 500 eV (PAW, Γ point, dipole correction) then relaxed it for up to 12 steps, towards 0.12 eV/Å. Atoms tagged 0 stayed where the potentials put them, and those tagged 2 moved as one body. The undoped stacks' and crystalline oxides' values were calculated beforehand in our DFT code, with the same PAW files. A threshold shift is the vacuum step of a blank, which is the same stack with a layer of HfO₂, less this stack's. The learned potential is poor for open 4f shells, so it melted Y in place of Ho, and only the DFT relaxation tells the two apart. There Ho is trivalent, with its 4f electrons held in the core, so their levels are left out of the gap.", "check_against_measurements": "This method missed its check: for six elements, differences between mean shifts were 0.32 V off, where 0.25 was allowed and predicting no change gives 0.44. That supports a large change's direction, and not its size. The other quantities are unchecked. No measured shift was compared for Ho.", "limits": "There is no silicon channel, gate metal or fixed charge, and the layer was put at the interface by hand. The potentials have no explicit long-range electrostatics. PET-MAD's energies favour large dipoles more than r²SCAN's do, so it probably exaggerates differences between layers. The slab's free faces can set its gap. The melt's height is fixed by an assumed volume for each oxide, which the added thickness mostly repeats.", "note": "This is one small glass. Its step scatters from glass to glass by 0.6 to 1.2 V, depending on the layer, so only the mean of many is a prediction. A state's shares are as our DFT code divides it among the atoms, and another division would give other shares.", "caution": "Some of these results are doubtful; see the notes after them.", "zero_of_the_shifts": "The blank only adds HfO₂ to HfO₂, which should shift nothing, yet its vacuum step lies 0.26 ± 0.05 V from that of the stack with no layer, for an unknown cause. So the zero of these shifts is unsure by about that much, and those from the blank were mostly more negative than the measured ones.", "threshold_shift_of_all_cells_V": {"mean": -0.288, "standard_error": 0.065, "cells": 128, "mean_from_the_stack_with_no_layer": -0.023}, "r2SCAN": {"vacuum_step_hafnia_less_silica_eV": -1.777, "slab_gap_eV": 4.277, "highest_filled_state_shares": {"O": 0.95, "Si": 0.02, "Hf": 0.02, "Ho": 0.02}, "lowest_empty_state_shares": {"O": 0.4, "Si": 0.0, "Hf": 0.6, "Ho": 0.0}, "threshold_shift_V": -0.052, "largest_force_left_eV_per_angstrom": 0.058, "dopants": {"Ho": {"effective_coordination_number": 5.77, "oxygen_bond_angstrom": 2.252, "share_of_its_oxygens_on_Si": 0.33, "share_of_its_oxygens_on_Hf": 0.67}}, "Si_O_Si_bridges": 43, "oxygens_on_one_Si": 10, "O_O_bonds": 0}, "structure_from_the_learned_potentials": {"cell_angstrom": [10.5, 10.5, 29.0], "elements": "O O Si O O Si O O O O Si Si O Si O O Si Si Si O Si O O O Si Si O O O O Si Si O O O O Si O O O O O Si O Si Si O Si O O O O Si O O O O O O O O Si O Si Si Si O O Si O O O O O Hf O O O O O O Hf Hf Hf Hf O Hf Hf O O O O O O O Hf O Hf O O O O O O Hf O Hf Hf O O Hf O Hf O O O O O Hf Hf Hf O O Hf O O O Hf O O O Hf Hf O O Hf O O O O Hf Hf O O O O O Ho Ho Ho Ho Ho O O Ho O O Ho O O O O Ho O", "tags": "10011100110111100111001010010100011010000001010000110001011001111111010121122121211112211111222221211221122211222122111111112222111221221211222211111111111111111111", "positions_angstrom": [[2.728, 3.363, 11.977], [4.109, 6.675, 7.366], [1.584, 4.051, 7.889], [7.109, 7.114, 13.237], [7.178, 4.78, 10.997], [1.839, 3.329, 10.616], [2.352, 7.379, 5.613], [8.678, 5.124, 7.506], [4.875, 2.225, 12.72], [8.776, 3.335, 9.574], [1.629, 8.667, 6.333], [8.694, 6.658, 13.326], [2.646, 9.136, 14.271], [1.92, 8.605, 9.579], [4.53, 1.195, 10.291], [1.655, 8.47, 7.959], [7.398, 9.168, 8.422], [2.404, 7.58, 13.842], [7.908, 3.325, 10.926], [3.555, 3.848, 14.508], [3.836, 0.393, 6.191], [2.869, 3.189, 7.421], [1.034, 7.502, 13.017], [0.127, 3.354, 7.725], [3.403, 2.766, 13.32], [7.943, 5.652, 6.142], [7.91, 9.407, 5.322], [0.327, 10.093, 12.741], [6.96, 10.434, 7.502], [0.602, 8.501, 10.546], [5.672, 6.67, 7.786], [6.789, 10.482, 5.881], [5.194, 10.15, 5.641], [2.597, 10.044, 9.738], [3.524, 6.934, 12.87], [5.534, 3.272, 6.547], [0.218, 8.633, 12.146], [0.074, 8.82, 5.845], [6.182, 8.06, 8.481], [6.534, 6.389, 6.454], [7.602, 4.289, 5.27], [2.514, 9.981, 5.939], [3.943, 3.288, 6.192], [3.028, 7.613, 10.275], [9.007, 8.393, 6.048], [4.116, 7.57, 11.489], [3.984, 0.674, 7.796], [2.973, 6.073, 6.36], [8.116, 2.613, 7.173], [3.692, 1.853, 5.437], [0.382, 3.548, 11.24], [1.905, 4.458, 9.453], [9.042, 3.619, 8.021], [3.614, 4.779, 5.538], [7.008, 1.477, 5.237], [5.267, 6.536, 11.004], [8.846, 6.849, 5.495], [2.156, 1.988, 9.735], [0.248, 3.673, 13.933], [8.65, 8.45, 7.646], [5.913, 5.393, 8.754], [3.298, 0.895, 9.289], [8.694, 3.092, 12.31], [10.049, 3.989, 12.543], [5.238, 2.363, 11.115], [5.76, 5.162, 10.338], [9.187, 8.06, 12.469], [4.834, 3.844, 10.558], [7.038, 2.917, 6.007], [7.696, 9.538, 9.934], [1.665, 5.462, 7.111], [6.81, 2.142, 10.888], [0.504, 5.942, 23.757], [3.628, 0.105, 17.774], [2.932, 4.205, 19.433], [8.145, 7.684, 21.748], [5.424, 0.688, 21.943], [9.146, 0.646, 18.055], [8.189, 2.432, 23.703], [0.773, 9.731, 16.277], [0.499, 2.442, 23.762], [3.423, 5.093, 16.013], [2.958, 7.551, 19.665], [0.042, 2.187, 18.394], [5.577, 5.901, 18.314], [0.497, 9.445, 23.763], [6.897, 4.183, 23.33], [7.999, 7.71, 19.542], [6.802, 9.361, 19.577], [6.919, 6.004, 19.881], [1.061, 0.369, 19.001], [9.412, 5.962, 20.063], [8.145, 4.181, 21.745], [8.189, 9.429, 23.708], [5.424, 4.188, 21.94], [1.647, 7.694, 23.334], [0.174, 0.69, 21.946], [2.962, 0.765, 19.547], [2.894, 7.699, 21.747], [4.064, 2.447, 20.059], [9.326, 9.427, 20.076], [8.145, 0.68, 21.75], [5.424, 7.691, 21.942], [4.129, 7.54, 18.03], [5.821, 2.578, 17.222], [0.172, 7.693, 21.947], [4.309, 2.439, 22.229], [6.895, 7.684, 23.333], [6.725, 10.409, 13.481], [8.817, 6.335, 14.916], [1.645, 0.693, 23.337], [8.194, 5.928, 23.703], [9.56, 2.438, 22.232], [6.769, 4.126, 18.265], [5.748, 2.436, 23.757], [2.94, 9.444, 23.708], [5.451, 1.085, 15.832], [1.605, 2.751, 19.462], [8.216, 4.361, 19.62], [10.401, 9.484, 18.026], [7.45, 0.716, 15.146], [6.416, 1.242, 18.535], [4.264, 5.847, 19.984], [7.948, 0.517, 19.683], [2.895, 4.191, 21.744], [2.945, 5.943, 23.698], [2.942, 2.446, 23.706], [9.562, 5.937, 22.231], [1.51, 8.132, 18.377], [9.467, 5.516, 12.464], [4.286, 3.979, 17.715], [9.558, 9.44, 22.234], [6.894, 0.683, 23.334], [9.596, 4.118, 18.033], [5.751, 5.937, 23.754], [4.312, 5.94, 22.226], [7.523, 9.577, 16.208], [0.174, 4.188, 21.946], [1.754, 5.876, 19.879], [3.759, 9.446, 20.147], [1.65, 4.191, 23.332], [4.308, 9.44, 22.233], [5.747, 9.436, 23.761], [2.895, 0.697, 21.751], [5.285, 5.82, 16.191], [9.234, 1.391, 14.718], [9.02, 2.428, 20.032], [4.525, 10.332, 13.94], [6.777, 7.453, 15.499], [5.68, 9.659, 17.623], [0.316, 6.066, 18.298], [2.823, 8.795, 16.544], [0.503, 2.282, 16.523], [2.04, 4.954, 17.467], [9.422, 3.471, 15.621], [2.464, 6.775, 15.277], [4.934, 8.84, 15.623], [7.091, 8.97, 11.877], [9.376, 7.746, 18.033], [7.385, 2.721, 16.024], [2.793, 1.399, 13.916], [6.784, 7.419, 17.776], [0.758, 0.667, 14.569], [4.826, 8.96, 11.952]]}, "structure_after_r2SCAN": {"cell_angstrom": [10.5, 10.5, 29.0], "elements": "O O Si O O Si O O O O Si Si O Si O O Si Si Si O Si O O O Si Si O O O O Si Si O O O O Si O O O O O Si O Si Si O Si O O O O Si O O O O O O O O Si O Si Si Si O O Si O O O O O Hf O O O O O O Hf Hf Hf Hf O Hf Hf O O O O O O O Hf O Hf O O O O O O Hf O Hf Hf O O Hf O Hf O O O O O Hf Hf Hf O O Hf O O O Hf O O O Hf Hf O O Hf O O O O Hf Hf O O O O O Ho Ho Ho Ho Ho O O Ho O O Ho O O O O Ho O", "tags": "10011100110111100111001010010100011010000001010000110001011001111111010121122121211112211111222221211221122211222122111111112222111221221211222211111111111111111111", "positions_angstrom": [[2.792, 3.304, 11.962], [4.109, 6.675, 7.366], [1.584, 4.051, 7.889], [7.127, 6.933, 13.013], [7.149, 4.695, 11.006], [1.901, 3.265, 10.601], [2.352, 7.379, 5.613], [8.678, 5.124, 7.506], [4.974, 2.144, 12.653], [8.809, 3.354, 9.579], [1.629, 8.667, 6.333], [8.747, 6.636, 13.11], [2.698, 8.943, 14.108], [1.937, 8.549, 9.542], [4.613, 1.045, 10.279], [1.655, 8.47, 7.959], [7.398, 9.168, 8.422], [2.328, 7.401, 13.694], [7.944, 3.281, 10.927], [3.664, 3.687, 14.454], [3.836, 0.393, 6.191], [2.869, 3.189, 7.421], [0.933, 7.424, 12.92], [0.127, 3.354, 7.725], [3.497, 2.634, 13.253], [7.943, 5.652, 6.142], [7.91, 9.407, 5.322], [0.439, 10.02, 12.518], [6.96, 10.434, 7.502], [0.588, 8.369, 10.418], [5.672, 6.67, 7.786], [6.789, 10.482, 5.881], [5.194, 10.15, 5.641], [2.625, 9.974, 9.775], [3.4, 6.717, 12.706], [5.534, 3.272, 6.547], [0.19, 8.564, 11.986], [0.074, 8.82, 5.845], [6.182, 8.06, 8.481], [6.534, 6.389, 6.454], [7.602, 4.289, 5.27], [2.514, 9.981, 5.939], [3.943, 3.288, 6.192], [3.029, 7.503, 10.157], [9.007, 8.393, 6.048], [4.058, 7.419, 11.402], [3.984, 0.674, 7.796], [2.973, 6.073, 6.36], [8.116, 2.613, 7.173], [3.692, 1.853, 5.437], [0.432, 3.409, 11.215], [1.928, 4.418, 9.458], [9.042, 3.619, 8.021], [3.614, 4.779, 5.538], [7.008, 1.477, 5.237], [5.251, 6.422, 10.976], [8.846, 6.849, 5.495], [2.242, 1.934, 9.731], [0.294, 3.838, 13.862], [8.65, 8.45, 7.646], [5.913, 5.393, 8.754], [3.344, 0.811, 9.303], [8.736, 3.104, 12.32], [10.101, 4.016, 12.45], [5.322, 2.248, 11.05], [5.753, 5.055, 10.305], [9.14, 8.065, 12.271], [4.866, 3.7, 10.445], [7.038, 2.917, 6.007], [7.738, 9.547, 9.912], [1.665, 5.462, 7.111], [6.899, 2.06, 10.849], [0.721, 5.581, 23.416], [3.793, -0.227, 17.466], [3.119, 3.854, 19.123], [8.361, 7.322, 21.407], [5.64, 0.326, 21.602], [9.345, 0.317, 17.728], [8.405, 2.07, 23.361], [0.907, 9.349, 16.028], [0.715, 2.081, 23.421], [3.574, 5.012, 15.888], [3.116, 7.153, 19.334], [0.287, 1.804, 18.102], [5.784, 5.542, 18.008], [0.714, 9.083, 23.422], [7.113, 3.821, 22.989], [8.12, 7.417, 19.223], [6.984, 9.116, 19.257], [7.148, 5.659, 19.548], [1.249, -0.01, 18.698], [9.637, 5.593, 19.732], [8.361, 3.819, 21.403], [8.405, 9.067, 23.367], [5.64, 3.826, 21.599], [1.863, 7.332, 22.993], [0.39, 0.329, 21.605], [3.145, 0.419, 19.242], [3.111, 7.338, 21.406], [4.296, 2.082, 19.721], [9.502, 9.086, 19.747], [8.361, 0.318, 21.409], [5.64, 7.33, 21.601], [3.994, 6.772, 17.525], [5.999, 2.351, 16.876], [0.388, 7.331, 21.606], [4.525, 2.077, 21.888], [7.111, 7.322, 22.992], [6.745, 10.22, 13.198], [8.923, 6.451, 14.695], [1.861, 0.331, 22.996], [8.41, 5.566, 23.362], [9.776, 2.076, 21.89], [7.028, 3.832, 17.899], [5.964, 2.075, 23.416], [3.156, 9.083, 23.366], [5.608, 0.79, 15.587], [1.855, 2.338, 19.18], [8.452, 4.019, 19.282], [10.537, 9.1, 17.754], [7.608, 0.476, 14.803], [6.655, 1.019, 18.18], [4.478, 5.521, 19.7], [8.146, 0.229, 19.346], [3.112, 3.829, 21.403], [3.162, 5.581, 23.357], [3.159, 2.084, 23.364], [9.778, 5.575, 21.89], [1.623, 7.784, 18.136], [9.53, 5.526, 12.216], [4.502, 3.754, 17.482], [9.774, 9.078, 21.893], [7.11, 0.321, 22.993], [9.821, 3.745, 17.712], [5.968, 5.575, 23.413], [4.528, 5.578, 21.884], [7.64, 9.348, 15.886], [0.39, 3.826, 21.605], [1.923, 5.514, 19.576], [3.976, 9.04, 19.767], [1.866, 3.829, 22.991], [4.524, 9.079, 21.891], [5.963, 9.074, 23.419], [3.111, 0.335, 21.409], [5.579, 5.472, 15.885], [9.444, 1.084, 14.468], [9.271, 2.085, 19.719], [4.591, 10.138, 13.797], [6.873, 7.207, 15.26], [5.895, 9.506, 17.282], [0.494, 5.72, 17.981], [2.965, 8.49, 16.333], [0.752, 1.873, 16.237], [2.163, 4.501, 17.223], [9.629, 3.057, 15.415], [2.428, 6.568, 15.105], [5.015, 8.58, 15.406], [6.981, 8.738, 11.677], [9.473, 7.367, 17.717], [7.531, 2.452, 15.645], [2.91, 1.226, 13.786], [6.76, 7.245, 17.559], [0.97, 0.316, 14.418], [4.747, 8.801, 11.892]]}, "notes_on_the_results": {"known_limit": "Where our DFT code holds a lanthanide's 4f shell in the core, it uses pslibrary's PAW files with an added f projector. That projector was set by agreement with VASP, so a repeat in VASP isn't wholly independent. "}, "run_times": ["melt and quench of 2 cells with the learned potential PET-MAD, 64 runs (164 atoms): 2,412 to 5,199 s each on 4 vCPUs (AMD EPYC, Intel Xeon).", "r²SCAN relaxation in our DFT code, 128 runs (164 atoms): 117 to 1,041 s each on 16 vCPUs (AMD EPYC, Intel Xeon).", "HSE06 single point in our DFT code, 4 runs (164 atoms): 493 to 879 s each on 16 vCPUs (AMD EPYC, Intel Xeon)."]}